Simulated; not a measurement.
{"material": "amorphous Si₉₀Ca₁₀ oxide", "nominal_atomic_percent": {"Ca": 3.45, "O": 65.52, "Si": 31.03}, "how_its_cells_were_made": "The learned potential PET-MAD-S 1.6 cooled 6 melts of about 100 atoms (starting temperature 4100 to 4400 K) at 91 to 97 K/ps, with its pressure corrected to DFT's, to 45% of their starting temperature, and then to 300 K in a few ps. VASP, in r²SCAN+rVV10 without spin, then relaxed each glass's atoms and volume at 0 K. Springs kept the hot anions from pairing. So fast a quench leaves more disorder than a real glass has, and the composition may really crystallise or unmix.", "cell": "Number 3 of 6. One cell's values scatter about the glass's.", "atoms_in_the_cell": {"Ca": 3, "O": 65, "Si": 31}, "structure": {"method": "A learned potential's quench, last relaxed in r²SCAN+rVV10 by our DFT code.", "cubic_cell_side_angstrom": 11.61, "positions_angstrom": {"Ca": [[1.9, 4.09, 3.69], [0.59, 3.3, 11.01], [10.96, 5.9, 9.8]], "O": [[4.56, 7.77, 4.83], [7.85, 11.31, 4.51], [8.23, 8.59, 4.69], [6.24, 9.69, 3.32], [2.22, 0.77, 1.72], [5.52, 5.66, 3.64], [1.6, 7.53, 1.11], [1.07, 10.12, 0.82], [0.52, 5.74, 2.73], [6.96, 3.73, 10.09], [8.33, 6.02, 9.27], [10.71, 9.09, 4.35], [2.2, 2.05, 10.12], [5.31, 7.68, 7.36], [3.86, 4.13, 9.94], [6.84, 1.41, 11.43], [6.14, 1.86, 4.37], [8.27, 3.94, 7.83], [8.46, 8.74, 9.12], [6.15, 3.51, 2.3], [2.31, 7.39, 6.6], [10.28, 4.14, 5.0], [7.95, 4.67, 3.84], [3.79, 6.59, 9.25], [0.87, 5.36, 5.64], [8.76, 11.11, 7.87], [3.97, 2.41, 0.39], [7.22, 5.83, 1.58], [6.01, 5.39, 8.28], [5.63, 0.89, 2.07], [11.09, 5.09, 0.31], [1.72, 3.3, 1.65], [10.14, 3.94, 2.5], [1.73, 9.32, 8.34], [3.81, 2.51, 3.01], [8.53, 7.33, 11.36], [3.07, 6.28, 2.97], [4.85, 11.1, 0.01], [3.68, 9.58, 6.56], [10.68, 4.73, 7.42], [10.12, 6.73, 5.5], [6.24, 7.5, 9.84], [0.61, 8.36, 10.52], [5.43, 8.75, 1.03], [9.73, 6.54, 2.04], [7.2, 10.71, 1.05], [9.86, 1.96, 7.66], [11.45, 7.4, 8.23], [7.53, 1.44, 8.96], [8.76, 2.17, 4.05], [1.18, 9.64, 5.81], [1.12, 10.65, 3.39], [7.93, 8.35, 1.97], [1.4, 8.07, 3.71], [3.39, 5.39, 5.27], [3.15, 9.04, 11.22], [6.18, 9.67, 5.88], [2.56, 4.93, 7.69], [1.48, 5.25, 10.06], [9.63, 8.97, 6.78], [3.37, 10.06, 1.99], [10.83, 9.9, 8.93], [10.35, 3.64, 9.66], [7.65, 1.42, 6.39], [5.0, 1.89, 9.66]], "Si": [[6.55, 2.14, 10.01], [1.62, 6.96, 2.59], [9.41, 9.68, 8.19], [3.67, 2.56, 10.36], [4.2, 9.73, 0.61], [5.44, 2.21, 2.95], [9.84, 3.51, 8.18], [7.36, 4.74, 8.88], [4.95, 8.67, 6.16], [6.71, 9.37, 1.82], [7.86, 7.46, 9.89], [7.6, 1.28, 4.81], [0.68, 9.39, 4.3], [1.94, 10.84, 2.0], [8.36, 6.96, 1.32], [7.18, 9.83, 4.62], [1.6, 8.78, 0.07], [2.21, 8.99, 6.86], [5.29, 6.79, 8.71], [2.86, 5.22, 9.31], [10.84, 5.34, 5.94], [9.25, 3.7, 3.84], [4.19, 6.35, 4.19], [2.9, 2.24, 1.59], [6.71, 4.93, 2.82], [6.13, 0.27, 0.67], [10.77, 5.3, 1.81], [9.69, 8.3, 5.34], [2.26, 5.81, 6.41], [8.48, 1.08, 7.73], [0.34, 8.71, 8.94]]}}, "density": {"method": "The volume that VASP's r²SCAN+rVV10 gave after the learned potential's quench.", "known_error": "It was 4% from the measured density (root mean square) in 45 oxide glasses and dense films.", "caution": "Some of these results are doubtful; see the notes after them.", "g_per_cm3": 2.15, "notes_on_the_results": {"caution": ["In this cell, 10% of the volume lies over 2.2 Å from any atom, where another cell of this glass has 3%. Such holes can put the density, the conductivity and the dielectric constants far under a dense film's."]}}, "thermal_conductivity": {"method": "Calculated by the harmonic theory of Allen and Feldman, in r²SCAN+rVV10 without spin, by our plane-wave PAW DFT code. That relaxed the cell's atoms again at its volume, to 0.003 eV/Å, and found its force constants by perturbation theory, at 500 eV and Γ. They were interpolated to 4×4×4 wavevectors, with the long-ranged forces of the Born charges. A mode's diffusivity sums its couplings to the others by the heat flux, and we gave that sum's delta function a Gaussian's standard deviation of 1.5 meV, which is four spacings of the lower half of the modes. The modes have Bose–Einstein statistics, and the structure is frozen at every temperature. Anharmonicity, the long free paths of sound waves, any electrons' heat and a film's interfaces are left out.", "known_error": "It usually reads low, and it failed its check on films. For about 55 bulk oxide glasses at room temperature, it gave a median 0.8 of the measured value, and 0.65 to 1.1 for eight in ten. About a quarter of those were measured as diffusivities, which we multiplied by our own heat capacities. For 19 oxide and nitride films the median was 0.8 too, but that range was 0.5 to 1.6, and it predicted the changes between one laboratory's films no better than assuming none. In–Zn and In–Ga–Zn oxides read 0.45 to 0.75, and no oxide of Hf or Zr could be checked. Other temperatures are nearly unchecked, and the cold values can be much lower still, as Si₃N₄'s was at 100 K.", "at_300_k_w_per_m_k": 0.847, "along_x_y_and_z_at_300_k_w_per_m_k": [0.872, 0.826, 0.844], "by_temperature_w_per_m_k": {"100 K": 0.424, "150 K": 0.59, "200 K": 0.704, "250 K": 0.786, "300 K": 0.847, "400 K": 0.931, "500 K": 0.983, "600 K": 1.02}}, "dielectric_response": {"method": "Perturbation theory in r²SCAN+rVV10 by our DFT code, on a shifted 2×2×2 mesh, with the ions' part from the harmonic modes at Γ. One soft mode can dominate that part in a cell.", "known_error": "These weren't themselves checked against measurements. In 356 oxide cells both constants were a median 2% above those of a method in VASP, whose static constant erred by about 25% against measured oxides. That one was 1.6 to 1.8 times too high for five of nine films with much La or Zr, and only 0.4 to 0.6 of the four highest measured constants, those of Nb₂O₅, SrTa₂O₆, LaLuO₃ and a bismuth borate.", "electronic_dielectric_constant": 2.12, "static_dielectric_constant": 4.02, "mean_born_charges_e": {"Ca": 2.25, "O": -1.61, "Si": 3.16}}, "run_times": ["r²SCAN+rVV10 relaxation, perturbation theory with a field and Allen–Feldman sums in our DFT code (99 atoms): 490 s on 16 vCPUs (AMD EPYC)."]}